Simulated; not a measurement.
{"formula": "KRa2ReO6", "space_group": "P2_1/c", "property": "relaxed structure and formation energy", "method": {"name": "r²SCAN", "program": "dft", "known_error": "On oxides and halides in our tests, it missed measured formation enthalpies by 0.07 eV per atom and volumes by 1% on average."}, "notes": ["A learned potential took the relaxation's first steps, and DFT finished it. No distortion of lower symmetry was looked for, except any that an order of spins or orbitals brings, so the crystal may be unstable against one.", "The values with spin–orbit coupling rest on a further run, with no atom moved. All the others leave it out.", "The hull is built from a list of measured and predicted phases of these elements, in the same method. Most of those were relaxed by a learned potential and then loosely by DFT, which in a few left the potential's cell as it was.", "In our tests the cohesive energies of 22 transition metals missed by 0.4 eV per atom on average, and a compound carries its elements' errors in proportion.", "A label such as O1 counts that element's sites, in the structure's order.", "The formation energy is relative to bcc K, bcc Ra, hcp Re and O₂ molecules.", "Our list of phases has no other structure of this formula, so none was compared.", "Nearly all the compounds of Ra from which the hull is built are copies of like elements' compounds, so a missing competing phase is likelier than usual.", "Radium has no stable isotope, so this crystal is radioactive.", "The gap in r²SCAN is typically 20 to 30% too narrow, by our tests."], "values": {"formation_energy_eV_per_atom": -2.423, "energy_above_hull_meV_per_atom": 0, "cohesive_energy_eV_per_atom": 5.26, "band_gap_eV": 2.41, "gap_is_direct": false, "least_direct_gap_eV": 2.53, "density_g_per_cm3": 7.66, "volume_Å3_per_atom": 16.76, "magnetic_order": "none", "formation_energy_with_spin_orbit_eV_per_atom": -2.415, "band_gap_with_spin_orbit_eV": 2.37, "least_direct_gap_with_spin_orbit_eV": 2.48, "dimensions_of_bonding": 3, "is_polar": false, "nearest_neighbours_Å": {"Re–O": 1.88, "K–O": 2.56, "Ra–O": 2.77}, "neighbours": {"K": "6 O (2 at 2.56, 2 at 2.57 and 2 at 2.58 Å) [KO₆ octahedron, angles 86 to 94°]", "Ra": "9 O at 2.77 to 3.32 Å [2 more O at 3.49 to 3.54 Å]", "Re": "6 O at 1.88 Å [ReO₆ octahedron]", "O1": "1 Re at 1.88 Å, 1 K at 2.56 Å and 3 Ra (1 at 2.82, 1 at 2.93 and 1 at 3.24 Å)", "O2": "1 Re at 1.88 Å, 1 K at 2.58 Å and 3 Ra (1 at 2.78, 1 at 2.97 and 1 at 3.15 Å)", "O3": "1 Re at 1.88 Å, 1 K at 2.57 Å and 3 Ra (1 at 2.77, 1 at 2.93 and 1 at 3.32 Å)"}, "shortest_distances_of_other_pairs_Å": {"Ra–Re": 3.67, "K–Ra": 3.67}, "lowest_mixture_of_other_formulas": [{"formula": "Ra16Re6O37", "space_group": "C2/m", "share_of_atoms": 0.656, "formation_energy_eV_per_atom": -2.545, "structure_is_by_analogy": true}, {"formula": "K3ReO5", "space_group": "P3_121", "share_of_atoms": 0.3, "formation_energy_eV_per_atom": -1.99, "structure_is_by_analogy": true}, {"formula": "RaO", "space_group": "Fm-3m", "share_of_atoms": 0.044, "formation_energy_eV_per_atom": -2.527, "structure_is_by_analogy": true}], "energy_above_that_mixture_meV_per_atom": -45}, "structure": {"cell": {"a": 6.25, "b": 6.146, "c": 10.816, "beta": 126.23}, "sites": [["K", "2a", 0, 0, 0], ["Ra", "4e", 0.2462, 0.0199, 0.7508], ["Re", "2d", 0.5, 0, 0.5], ["O", "4e", 0.2367, 0.1941, 0.4648], ["O", "4e", 0.2751, 0.7358, 0.9606], ["O", "4e", 0.3584, 0.0128, 0.2911]], "relaxed_in": "r²SCAN", "before_relaxation": {"source": "a guess, made by putting other elements into another crystal's structure, with its cell estimated from like compounds, by learned potentials and a fit to DFT's volumes", "space_group": "P2_1/c", "cell": {"a": 6.085, "b": 6.368, "c": 10.614, "beta": 124.9}, "sites": [["K", "2a", 0, 0, 0], ["Ra", "4e", 0.2427, 0.034, 0.7477], ["Re", "2d", 0.5, 0, 0.5], ["O", "4e", 0.2291, 0.1793, 0.4763], ["O", "4e", 0.2774, 0.7366, 0.9586], ["O", "4e", 0.3488, 0.0291, 0.2877]]}}, "notes_on_the_results": {"notes": ["Through its 9 O, Ra shares a face with 1 Re, edges with 6 Ra and 3 Re, and corners with 6 Ra. Through its 6 O, Re shares faces with 2 Ra, and edges with 6 Ra. That count leaves out K.", "The relaxed crystal is itself among the listed phases, one built by analogy with a form of KBa₂ReO₆.", "No moments survive from a start with parallel spins.", "The band gap is indirect, from the zone-boundary point k = (0.5, 0, −1) to Γ. The least direct gap lies at Γ. Here k is in the reciprocal axes of the conventional cell."]}, "run_times": {"relaxation_and_ground_state": ["The learned potential PET-MAD, first guess at the structure, which DFT may not use (20 atoms): 11 s on 4 vCPUs (AMD EPYC).", "r²SCAN single point, 2 runs (20 atoms): 20 s (24 k-points) and 2.2 min (36 k-points, spin-polarised) on 4 vCPUs (Intel Xeon).", "r²SCAN single point (20 atoms, 108 k-points): 15 s on 16 vCPUs (Intel Xeon).", "r²SCAN relaxation (20 atoms, 36 k-points, 10 steps): 31 s on 16 vCPUs (AMD EPYC).", "r²SCAN single point with band energies, 2 runs (20 atoms, 36 k-points): 20 s (bands at 39 k-points) and 30 s (bands at 84 k-points) on 16 vCPUs (Intel Xeon).", "r²SCAN single point with band energies (20 atoms, 36 k-points, bands at 9 k-points): 31 s on 4 vCPUs (Intel Xeon).", "r²SCAN+SOC single point with band energies (20 atoms, 24 k-points, bands at 13 k-points): 37 s on 16 vCPUs (AMD EPYC).", "Together these used 48 vCPU-minutes."]}}